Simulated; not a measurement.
{"material": "amorphous SiO₂/largely crystalline HfO₂ with an oxide layer of 75% Ag and 25% Be", "family": "dipole layers between amorphous silica and largely crystalline hafnia", "design": {"dopant": "Be", "codopant": "Ag", "share": 75}, "added_cations_1e14_per_cm2": {"Ag": 5.44, "Be": 1.81}, "method": "Learned potentials made this structure. NEP89 quenched the two films, and PET-MAD relaxed them, and then, with every mass set to 25 u, melted the middle of the stack at 5000 K, held it at 3200 K for 4.5 ps, cooled it to 1400 K in 9 ps and then to 100 K, and relaxed it. r²SCAN at 500 eV (PAW, Γ point, dipole correction) then relaxed it for up to 12 steps, towards 0.12 eV/Å. Atoms tagged 0 stayed where the potentials put them, and those tagged 2 moved as one body. The undoped stacks' and crystalline oxides' values were calculated beforehand in the DFT code, with the same PAW files. A threshold shift is the vacuum step of a blank, which is the same stack with a layer of HfO₂, less this stack's.", "check_against_measurements": "This method missed its check: for six elements, differences between mean shifts were 0.32 V off, where 0.25 was allowed and predicting no change gives 0.44. That supports a large change's direction, and not its size. The other quantities are unchecked. No measured shift was compared for Ag. No measured shift was compared for Be.", "limits": "There is no silicon channel, gate metal or fixed charge, and the layer was put at the interface by hand. The potentials have no explicit long-range electrostatics. PET-MAD's energies favour large dipoles more than r²SCAN's do, so it probably exaggerates differences between layers. The slab's free faces can set its gap. The melt's height is fixed by an assumed volume for each oxide, which the added thickness mostly repeats.", "note": "This is one small glass. Its step scatters from glass to glass by 0.6 to 1.2 V, depending on the layer, so only the mean of many is a prediction. A state's shares are as the DFT code divides it among the atoms, and another division would give other shares.", "zero_of_the_shifts": "The blank only adds HfO₂ to HfO₂, which should shift nothing, yet its vacuum step lies 0.26 ± 0.05 V from that of the stack with no layer, for an unknown cause. So the zero of these shifts is unsure by about that much, and those from the blank were mostly more negative than the measured ones.", "threshold_shift_of_all_cells_V": {"mean": -0.872, "standard_error": 0.078, "cells": 122, "mean_from_the_stack_with_no_layer": -0.612}, "r2SCAN": {"vacuum_step_hafnia_less_silica_eV": -2.688, "slab_gap_eV": 2.01, "highest_filled_state_shares": {"Si": 0.02, "O": 0.4, "Hf": 0.0, "Ag": 0.57, "Be": 0.0}, "lowest_empty_state_shares": {"Si": 0.03, "O": 0.4, "Hf": 0.04, "Ag": 0.53, "Be": 0.0}, "threshold_shift_V": 0.547, "largest_force_left_eV_per_angstrom": 0.095, "dopants": {"Ag": {"effective_coordination_number": 3.14, "oxygen_bond_angstrom": 2.342, "share_of_its_oxygens_on_Si": 0.87, "share_of_its_oxygens_on_Hf": 0.47}, "Be": {"effective_coordination_number": 2.97, "oxygen_bond_angstrom": 1.55, "share_of_its_oxygens_on_Si": 0.5, "share_of_its_oxygens_on_Hf": 0.5}}, "Si_O_Si_bridges": 43, "oxygens_on_one_Si": 11, "O_O_bonds": 0}, "structure_from_the_learned_potentials": {"cell_angstrom": [10.5, 10.5, 29.0], "elements": "Si Si O O O Si O Si Si O O Si O O Si O O O O O O Si O O Si Si Si Si O O O Si O O O O Si O Si O O O O O Si O O O Si O O Si O Si O O Si O O O Si O Si O O O O O Si O Si O Hf O Hf O O O O O O O O O Hf Hf Hf Hf O O O O O O O Hf Hf Hf O O O O O Hf Hf O O O O Hf O Hf O O O Hf O Hf Hf O Hf O O Hf O O O O Hf Hf Hf O Hf O O O O O Hf O Hf O O O O Ag Ag Ag O Ag Ag O Be Be O O Ag", "tags": "1101001110111000010010110100001001100010000000110111110001011111001110111111111111212121212221121122212222212222121221221212122121211121211112221111111111111", "positions_angstrom": [[7.887, 4.121, 15.169], [5.753, 7.535, 9.794], [6.332, 1.3, 5.488], [4.129, 4.085, 11.503], [5.314, 8.679, 8.696], [4.929, 1.329, 6.342], [5.407, 3.293, 13.552], [8.137, 2.837, 10.424], [1.043, 0.409, 12.968], [9.841, 3.925, 7.215], [4.614, 1.558, 11.88], [6.77, 9.998, 14.834], [1.402, 3.621, 11.953], [1.359, 10.039, 5.735], [8.41, 9.022, 7.682], [3.289, 8.158, 5.915], [5.456, 6.79, 6.711], [6.705, 3.148, 11.249], [3.045, 9.826, 7.928], [9.927, 9.384, 7.253], [4.512, 6.628, 10.273], [8.284, 3.799, 7.677], [2.278, 1.787, 10.518], [6.207, 9.299, 16.157], [10.483, 0.13, 6.38], [9.427, 8.796, 13.974], [7.74, 1.018, 6.262], [6.879, 6.454, 7.406], [4.402, 2.863, 6.422], [0.426, 1.409, 7.25], [9.517, 3.203, 11.257], [3.821, 6.833, 6.694], [3.861, 0.31, 5.652], [8.198, 1.376, 9.839], [7.864, 5.037, 17.78], [8.003, 7.577, 7.077], [0.567, 2.962, 7.641], [3.082, 6.84, 8.172], [0.717, 2.524, 10.836], [7.867, 2.301, 7.249], [8.279, 9.181, 9.274], [9.19, 0.723, 5.509], [6.716, 6.516, 9.025], [3.444, 5.372, 6.068], [4.472, 10.071, 8.701], [1.948, 3.514, 7.067], [6.358, 1.072, 14.787], [4.074, 10.293, 10.241], [2.856, 9.693, 6.298], [10.017, 7.658, 14.983], [9.146, 3.468, 15.949], [3.453, 5.815, 9.365], [6.404, 7.968, 11.205], [5.439, 2.424, 14.898], [8.104, 3.951, 9.269], [0.556, 2.949, 9.26], [3.469, 4.04, 7.017], [2.531, 0.017, 12.445], [7.447, 10.14, 7.044], [8.424, 9.841, 14.754], [5.262, 3.024, 11.963], [0.246, 1.185, 11.795], [2.651, 4.684, 11.844], [8.066, 3.728, 13.631], [3.98, 4.497, 8.522], [5.157, 0.792, 7.876], [2.293, 5.499, 10.467], [7.79, 10.217, 11.685], [3.321, 0.818, 11.235], [7.414, 4.981, 6.981], [7.194, 8.863, 12.247], [8.492, 7.987, 12.867], [5.953, 3.953, 17.992], [0.586, 7.668, 17.694], [7.535, 1.278, 19.403], [0.802, 2.24, 17.489], [8.119, 9.975, 18.732], [4.372, 2.753, 17.814], [7.872, 7.569, 17.719], [0.187, 9.571, 13.345], [5.97, 2.662, 19.876], [9.516, 2.269, 19.664], [2.455, 9.509, 23.503], [5.9, 5.34, 19.495], [2.453, 2.825, 21.978], [2.112, 1.488, 16.016], [5.952, 8.074, 21.983], [9.282, 6.63, 16.604], [4.203, 6.67, 21.497], [4.163, 8.247, 17.992], [9.454, 9.505, 23.508], [7.703, 9.192, 21.691], [2.452, 1.449, 23.45], [6.383, 3.527, 15.794], [2.712, 0.286, 18.924], [4.205, 0.16, 23.075], [2.1, 9.027, 18.078], [9.438, 3.657, 17.976], [2.454, 6.699, 23.453], [0.703, 9.192, 21.688], [0.706, 6.671, 21.496], [2.187, 10.13, 16.362], [0.703, 3.942, 21.685], [5.953, 2.826, 21.978], [7.704, 0.158, 23.076], [2.451, 4.257, 23.504], [7.702, 6.672, 21.497], [7.62, 2.534, 17.919], [4.202, 1.421, 21.494], [7.704, 5.409, 23.076], [0.706, 1.42, 21.492], [9.454, 2.825, 21.977], [7.958, 5.765, 15.276], [5.955, 4.254, 23.507], [6.116, 7.835, 19.8], [4.203, 5.409, 23.078], [7.705, 1.421, 21.493], [7.773, 6.337, 19.446], [0.704, 5.408, 23.075], [9.454, 6.696, 23.45], [0.913, 1.356, 19.348], [4.204, 3.943, 21.69], [0.034, 5.285, 17.341], [9.454, 8.075, 21.982], [0.296, 10.002, 18.868], [4.207, 9.195, 21.686], [9.454, 1.445, 23.446], [6.23, 9.171, 13.542], [2.455, 8.075, 21.98], [6.241, 9.016, 18.173], [0.704, 0.16, 23.074], [9.41, 7.843, 19.85], [4.145, 6.523, 19.169], [4.736, 5.534, 17.244], [5.953, 9.503, 23.512], [2.331, 7.885, 19.821], [9.454, 4.255, 23.505], [2.425, 2.612, 19.918], [4.153, 1.626, 19.376], [3.928, 2.093, 15.35], [0.735, 6.346, 19.296], [5.955, 1.443, 23.445], [7.704, 3.943, 21.688], [5.951, 6.694, 23.453], [9.531, 5.153, 19.64], [8.434, 5.548, 12.355], [3.681, 5.337, 15.307], [5.9, 6.943, 15.868], [2.484, 5.464, 19.079], [1.05, 6.457, 14.066], [8.408, 1.57, 12.912], [1.136, 1.373, 14.305], [8.148, 10.411, 10.153], [9.467, 9.198, 19.041], [5.705, 0.258, 18.966], [2.694, 5.447, 13.291], [10.435, 3.648, 13.74]]}, "structure_after_r2SCAN": {"cell_angstrom": [10.5, 10.5, 29.0], "elements": "Si Si O O O Si O Si Si O O Si O O Si O O O O O O Si O O Si Si Si Si O O O Si O O O O Si O Si O O O O O Si O O O Si O O Si O Si O O Si O O O Si O Si O O O O O Si O Si O Hf O Hf O O O O O O O O O Hf Hf Hf Hf O O O O O O O Hf Hf Hf O O O O O Hf Hf O O O O Hf O Hf O O O Hf O Hf Hf O Hf O O Hf O O O O Hf Hf Hf O Hf O O O O O Hf O Hf O O O O Ag Ag Ag O Ag Ag O Be Be O O Ag", "tags": "1101001110111000010010110100001001100010000000110111110001011111001110111111111111212121212221121122212222212222121221221212122121211121211112221111111111111", "positions_angstrom": [[8.153, 3.934, 15.172], [5.774, 7.547, 9.797], [6.332, 1.3, 5.488], [4.248, 4.067, 11.563], [5.314, 8.679, 8.696], [4.929, 1.329, 6.342], [5.588, 3.199, 13.598], [8.214, 2.839, 10.422], [1.113, 0.356, 12.944], [9.841, 3.925, 7.215], [4.659, 1.545, 11.919], [6.933, 9.862, 14.867], [1.486, 3.608, 11.986], [1.359, 10.039, 5.735], [8.41, 9.022, 7.682], [3.289, 8.158, 5.915], [5.456, 6.79, 6.711], [6.793, 3.08, 11.269], [3.045, 9.826, 7.928], [9.927, 9.384, 7.253], [4.528, 6.643, 10.278], [8.284, 3.799, 7.677], [2.333, 1.812, 10.518], [6.465, 9.097, 16.197], [10.483, 0.13, 6.38], [9.553, 8.707, 13.951], [7.74, 1.018, 6.262], [6.879, 6.454, 7.406], [4.402, 2.863, 6.422], [0.426, 1.409, 7.25], [9.599, 3.256, 11.242], [3.821, 6.833, 6.694], [3.861, 0.31, 5.652], [8.344, 1.363, 9.883], [8.19, 4.797, 17.818], [8.003, 7.577, 7.077], [0.567, 2.962, 7.641], [3.082, 6.84, 8.172], [0.776, 2.542, 10.837], [7.867, 2.301, 7.249], [8.279, 9.181, 9.274], [9.19, 0.723, 5.509], [6.716, 6.516, 9.025], [3.444, 5.372, 6.068], [4.472, 10.071, 8.701], [1.948, 3.514, 7.067], [6.46, 0.916, 14.881], [4.111, 10.311, 10.237], [2.856, 9.693, 6.298], [10.178, 7.591, 14.977], [9.426, 3.276, 15.944], [3.479, 5.822, 9.365], [6.449, 7.968, 11.202], [5.627, 2.317, 14.935], [8.104, 3.951, 9.269], [0.556, 2.949, 9.26], [3.469, 4.04, 7.017], [2.592, -0.011, 12.407], [7.447, 10.14, 7.044], [8.584, 9.75, 14.764], [5.367, 2.984, 12.002], [0.31, 1.211, 11.834], [2.758, 4.648, 11.866], [8.287, 3.556, 13.642], [3.98, 4.497, 8.522], [5.157, 0.792, 7.876], [2.363, 5.464, 10.503], [7.929, 10.143, 11.71], [3.374, 0.832, 11.231], [7.414, 4.981, 6.981], [7.313, 8.781, 12.246], [8.615, 7.892, 12.862], [6.302, 3.724, 18.022], [0.957, 7.453, 17.664], [7.912, 1.045, 19.411], [1.104, 2.031, 17.512], [8.497, 9.74, 18.749], [4.784, 2.461, 17.817], [8.217, 7.344, 17.732], [0.288, 9.491, 13.287], [6.348, 2.419, 19.896], [9.88, 2.042, 19.694], [2.832, 9.24, 23.517], [6.245, 5.103, 19.529], [2.83, 2.556, 21.992], [2.329, 1.299, 15.992], [6.33, 7.805, 21.997], [9.612, 6.448, 16.587], [4.58, 6.402, 21.511], [4.522, 8.014, 18.012], [9.832, 9.236, 23.522], [8.08, 8.924, 21.704], [2.83, 1.18, 23.464], [6.653, 3.362, 15.822], [3.073, 0.043, 18.944], [4.582, -0.109, 23.089], [2.471, 8.806, 18.066], [9.785, 3.426, 17.965], [2.831, 6.43, 23.467], [1.081, 8.924, 21.701], [1.084, 6.403, 21.51], [2.522, 9.954, 16.37], [1.08, 3.674, 21.699], [6.331, 2.557, 21.992], [8.082, -0.11, 23.09], [2.828, 3.989, 23.518], [8.079, 6.404, 21.511], [7.985, 2.289, 17.921], [4.58, 1.153, 21.508], [8.081, 5.14, 23.09], [1.083, 1.152, 21.506], [9.831, 2.556, 21.991], [8.252, 5.572, 15.326], [6.332, 3.985, 23.521], [6.48, 7.595, 19.817], [4.58, 5.14, 23.092], [8.082, 1.152, 21.507], [8.117, 6.09, 19.458], [1.082, 5.14, 23.089], [9.831, 6.427, 23.464], [1.277, 1.118, 19.369], [4.581, 3.674, 21.703], [0.353, 5.081, 17.322], [9.831, 7.806, 21.996], [0.67, 9.764, 18.899], [4.584, 8.926, 21.7], [9.831, 1.176, 23.46], [6.376, 9.071, 13.567], [2.832, 7.806, 21.994], [6.61, 8.785, 18.195], [1.082, -0.109, 23.088], [9.79, 7.609, 19.857], [4.489, 6.281, 19.175], [5.039, 5.293, 17.294], [6.33, 9.234, 23.526], [2.688, 7.651, 19.821], [9.832, 3.987, 23.519], [2.804, 2.351, 19.931], [4.531, 1.362, 19.383], [4.089, 2.06, 15.372], [1.086, 6.126, 19.286], [6.332, 1.174, 23.459], [8.082, 3.674, 21.702], [6.328, 6.425, 23.466], [9.894, 4.928, 19.643], [9.079, 5.33, 12.322], [3.894, 5.14, 15.332], [6.179, 6.697, 15.868], [2.824, 5.218, 19.127], [1.204, 6.408, 14.055], [8.49, 1.478, 12.892], [1.262, 1.226, 14.342], [8.232, 10.394, 10.175], [9.84, 8.963, 19.043], [6.088, 0.001, 19.034], [2.833, 5.379, 13.33], [10.728, 3.499, 13.901]]}, "run_times": ["melt and quench of 2 cells with the learned potential PET-MAD, 64 runs (157 atoms): 2,013 to 5,368 s each on 4 vCPUs (AMD EPYC, Intel Xeon).", "r²SCAN relaxation, 124 runs (157 atoms): 107 to 749 s each on 16 vCPUs (AMD EPYC, Intel Xeon).", "HSE06 single point, 4 runs (157 atoms): 592 to 692 s each on 16 vCPUs (AMD EPYC)."]}